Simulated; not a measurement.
{"formula": "AgPdNpO6", "space_group": "C2/c", "property": "band gap", "method": {"name": "HSE06, without phonons or spin–orbit coupling", "program": "dft", "known_error": "We have no test on such magnets, and in our tests on four magnetic dioxides of actinides HSE06 missed the measured gap by 0.3 eV on average."}, "notes": ["The least direct gap is taken within one spin.", "HSE06's band edges were sought on its k-mesh, at points where the ground state's bands lie at or near their edges, and where its own levels pointed to a narrower gap. So a place that symmetry doesn't fix is usually taken from those bands, and is only rough.", "HSE06 with spin–orbit coupling isn't set up here for magnets.", "Spin–orbit coupling, which is left out, splits a partly filled f shell, and may change this gap markedly.", "Coordinates of k are in the reciprocal axes of the conventional cell.", "The remaining notes are on the crystal's structure and ground state.", "A partly filled 5f shell has several states in r²SCAN, and a calculation can end in one that is up to 0.1 eV per atom above the lowest, with another gap and another ranking of the magnetic orders. An order of the 5f electrons can distort a crystal far more here than it really does: in our tests it strained a cubic one by 3.5%.", "The ground state's moments on neptunium are the spins alone, without the orbital moments that spin–orbit coupling brings. The real moments on neptunium, and their order, may be quite different, or they may vanish.", "r²SCAN puts the filled 5f levels of neptunium too high and the empty ones too low, which can close a gap, and then makes its magnetic order unreliable.", "Without a U, r²SCAN can turn an insulating oxide or halide with moments into a metal.", "r²SCAN can give a metal moments that are too large, or that the real one lacks, and can choose the wrong order."], "values": {"band_gap_eV": 0.95, "gap_type": "between opposite spins", "valence_top_at": "near k = (0.27, 0, 0.33)", "conduction_bottom_at": "zone-boundary point k = (0, 1, 0)", "least_direct_gap_eV": 1.38, "least_direct_gap_at": "zone-boundary point k = (0, 1, 0)", "band_gap_with_spin_orbit_eV": null}, "structure": {"cell": {"a": 5.172, "b": 9.426, "c": 9.661, "beta": 91.93}, "sites": [["Ag", "4a", 0, 0, 0], ["Pd", "4e", 0, 0.3625, 0.25], ["Np", "4e", 0, 0.691, 0.25], ["O", "8f", 0.1609, 0.4816, 0.8634], ["O", "8f", 0.1818, 0.2075, 0.3591], ["O", "8f", 0.1869, 0.1504, 0.8674]], "relaxed_in": "r²SCAN", "starting_structure": "a calculated one from the Alexandria database"}, "ground_state": {"method": "r²SCAN", "program": "dft", "energy_above_hull_meV_per_atom": 69, "band_gap_eV": 0.0, "band_gap_with_spin_orbit_eV": 0.0, "magnetic_order": "ferromagnetic"}, "notes_on_the_results": {"notes": ["The valence top is in the majority spin, and the conduction bottom in the other.", "The structure was relaxed as a metal's, since r²SCAN leaves it no gap.", "The remaining notes are on the crystal's structure and ground state.", "The crystal's relaxation began in space group P-31c with 18 atoms in the primitive cell, and didn't keep that symmetry.", "Spin–orbit coupling takes the ground state's density of states at the Fermi level from 0.23 to 0.30 per eV per atom."]}, "run_times": {"this_property": ["HSE06 single point with band energies, 2 runs (18 atoms, 75 k-points, bands at 9 k-points, spin-polarised): 6.3 to 18 min each on 16 vCPUs.", "PBEsol+U single point, 4 runs (18 atoms, 12 k-points, spin-polarised): 25 to 38 s each on 4 vCPUs (Intel Xeon), summing to 2.1 min.", "PBEsol+U search for the lowest filling of the orbitals (18 atoms, 12 k-points, spin-polarised, light settings): 4.2 min on 4 vCPUs (Intel Xeon).", "Together these used 7.0 vCPU-hours."]}}